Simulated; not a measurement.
{"material": "ZnO with Sr on 25% of the cation sites, stress-free", "series": ["ZnO with 12 X on cation sites, in a cell of 48 formula units, stress-free: the element X changes", "ZnO with n Sr on cation sites, in a cell of 48 formula units, stress-free: the number n changes"], "method": "Plane-wave PAW DFT in our DFT code, with static nuclei, in a neutral periodic cell of 48 formula units, Zn36Sr12O48. Structures were searched with the learned potential PET-MAD, which also proposed the steps, and relaxed on r²SCAN+rVV10's forces at the k-point (¼, ¼, ¼). Values in r²SCAN, PBEsol and LDA are each relaxed again in that functional, on its own lattice, and HSE06's are single points on the r²SCAN+rVV10 structures. Energies, gaps and charges are taken on four k-points that include Γ, after a search for lower electronic states, which also tries spin in the main method, and in the others if the gap is narrow. A gap is between the last filled and the first empty level there, a defect's included. The smooth cutoff is centred at 570 eV, or 510 eV in HSE06. The cell's size and c/a are free, and it keeps its hexagonal shape. The cations are in one fixed quasi-random arrangement. Coordinations are Hoppe's effective ones, with their weighted bond lengths. The dopants' and vacancies' sites aren't searched again in the reversed state, so it can differ in energy. Uniform reversal is a climbing elastic band on which the columns of atoms along c are held in step. The atoms are otherwise free. A barrier is its top over the starting state. That top wasn't tested for a second unstable direction, so a lower way may lie beside it. The polarisation is half the charge that a reversal moves along c, by Berry phases. Those phases, and the images' and the reversed state's energies, are at (¼, ¼, ¼). The steepest slope is the field along c at which the band's own path would run downhill throughout. Nothing is relaxed in a field, so it only estimates the intrinsic coercive field. Real films switch by nuclei and moving walls, at lower fields. The free path holds no atoms, and its barrier depends on the cell's size. It was searched with PET-MAD, on which its way between the saddles rests. The other methods have only the saddle that is highest in the main one.", "known_errors": ["The checks against measurements give mean differences, for r²SCAN+rVV10 unless another method is named. Our marks were set beforehand. A value's is in brackets, and changes between compositions or stresses have to be within 50% of their size, with 80% going the right way.", "The polarisation, against the remanent one of AlScN, AlBN, AlYN, AlGdN, GaScN and ZnMgO films: 7% off on 15 values (mark 10%); the changes are 37% off; 6 of 6 go the right way. This met our marks.", "The steepest slope of a uniform reversal's energy against its polarisation, in stress-free cells, against alloy films' coercive fields: 4.0 times as large on 9 values (mark 50%). This missed our marks. In clamped AlScN it's 6 times. Films switch by nuclei and moving walls.", "That slope's relative changes, against those of coercive fields: the changes are 39% off; 12 of 14 go the right way. This met our marks.", "Barriers have no measured values. Other dopants weren't checked, nor the effects of vacancies.", "VASP's r²SCAN+rVV10 differs by 1% on 6 barriers (of 228 meV per formula unit on average).", "In undoped crystals, on 24 barriers (of 409 meV per formula unit on average), the differences from the RPA are 3% for r²SCAN+rVV10, 4% for r²SCAN, 8% for PBEsol, 4% for LDA and 2% for HSE06.", "The free path is searched twice, the second time harder, and the lower sound one is kept. ", "Our DFT code warns that the Berry phases' mesh is coarse, but 2×2×4 k-points changed 7 polarisations by 0.2% at most.", "Another quasi-random arrangement of the dopants changed 12 uniform barriers by 4% on average, and 19 meV per formula unit at most."], "starting_state": {"r²SCAN+rVV10": {"a_A": 3.394, "c_A": 5.352, "c_over_a": 1.577, "mean_u": 0.3868, "least_and_most_buckling_of_a_column_A": [0.15, 0.76], "volume_per_cation_site_A3": 26.7, "by_element": {"Zn": {"coordination": 4.0, "bond_A": 1.984, "bader_charge_e": 1.26}, "Sr": {"coordination": 4.2, "bond_A": 2.384, "bader_charge_e": 1.55}, "O": {"coordination": 3.4, "bond_A": 2.009, "bader_charge_e": -1.33}}}, "gap_eV": {"r²SCAN+rVV10": 1.74, "HSE06": 2.98}}, "uniform_reversal": {"by the layered hexagonal structure": {"motion": "Each buckled layer flattens, and buckles the other way.", "barrier_meV_per_formula_unit": {"r²SCAN+rVV10": 139.4, "r²SCAN": 143.7, "PBEsol": 137.6, "LDA": 144.4, "HSE06": 149.5}, "polarisation_uC_per_cm2": {"r²SCAN+rVV10": 72.0, "r²SCAN": 71.3, "PBEsol": 72.0, "LDA": 74.2}, "steepest_slope_as_a_field_there_and_back_MV_per_cm": {"r²SCAN+rVV10": [20.0, 19.5], "r²SCAN": [20.4, 19.6], "PBEsol": [19.7, 18.8], "LDA": [21.1, 20.5]}, "reversed_state's_energy_meV_per_formula_unit": {"r²SCAN+rVV10": 10.6, "r²SCAN": 10.0, "PBEsol": 9.3, "LDA": 10.4}, "r²SCAN+rVV10": {"anions'_mean_travel_against_the_cations_A": 1.196, "effective_charge_of_an_anion_over_that_travel_e": -2.01, "images": {"charge_switched_uC_per_cm2": [0.0, 3.2, 8.0, 16.2, 28.7, 49.3, 70.8, 94.4, 114.4, 127.6, 135.5, 140.6, 144.1], "energy_meV_per_formula_unit": [0.0, 4.1, 17.1, 44.2, 81.7, 124.2, 139.5, 123.3, 88.0, 53.6, 28.2, 14.5, 10.6], "largest_force_left_eV_per_A": 0.04}}, "top": {"r²SCAN+rVV10": {"a_A": 3.57, "c_A": 4.766, "c_over_a": 1.335, "mean_u": 0.4972, "least_and_most_buckling_of_a_column_A": [-0.01, 0.06], "volume_per_cation_site_A3": 26.3, "by_element": {"Zn": {"coordination": 3.8, "bond_A": 2.004, "bader_charge_e": 1.27}, "Sr": {"coordination": 4.8, "bond_A": 2.395, "bader_charge_e": 1.54}, "O": {"coordination": 3.4, "bond_A": 2.04, "bader_charge_e": -1.34}}}, "gap_eV": {"r²SCAN+rVV10": 1.81, "HSE06": 2.96}}}}, "lowest_free_path_found": {"search": "PET-MAD relaxed 10 paths, towards 1 reversed state. The one that was kept, by its r²SCAN+rVV10 top, began as the route by the layered hexagonal structure, taken by single columns. It has 16 high summits in PET-MAD, of which r²SCAN+rVV10 refined 1.", "barrier_meV_per_formula_unit": {"r²SCAN+rVV10": 37.7, "r²SCAN": 32.7, "PBEsol": 32.9, "LDA": 38.5, "HSE06": 28.5}, "r²SCAN+rVV10": {"barrier_eV_per_cell": 1.81, "barrier_over_the_lowest_uniform_one": 0.27, "columns_at_the_top": {"under a fifth of the way": 5, "on their way": 1, "over four fifths of the way": 18}}, "top": {"r²SCAN+rVV10": {"a_A": 3.41, "c_A": 5.416, "c_over_a": 1.588, "mean_u": 0.5585, "least_and_most_buckling_of_a_column_A": [-0.8, 0.76], "volume_per_cation_site_A3": 27.27, "by_element": {"Zn": {"coordination": 3.9, "bond_A": 1.978, "bader_charge_e": 1.26}, "Sr": {"coordination": 4.5, "bond_A": 2.411, "bader_charge_e": 1.56}, "O": {"coordination": 3.3, "bond_A": 2.003, "bader_charge_e": -1.33}}}, "gap_eV": {"r²SCAN+rVV10": 1.68, "HSE06": 2.91}}}, "changes": {"from": "ZnO, stress-free", "the barrier to uniform reversal by the layered hexagonal structure, in meV per formula unit": {"r²SCAN+rVV10": 31.8, "r²SCAN": 24.9, "PBEsol": 15.9, "LDA": 20.0, "HSE06": 18.3, "methods_agree_on_the_sign": "yes"}, "the barrier on the lowest free path found, in meV per formula unit": {"r²SCAN+rVV10": -29.2, "r²SCAN": -29.2, "PBEsol": -26.9, "LDA": -28.7, "HSE06": -27.2, "methods_agree_on_the_sign": "yes"}, "the polarisation that reverses by the layered hexagonal structure, in μC/cm²": {"r²SCAN+rVV10": -13.4, "r²SCAN": -13.6, "PBEsol": -13.6, "LDA": -14.1, "methods_agree_on_the_sign": "yes"}}, "r²SCAN+rVV10_structure_at_the_top_by_the_layered_hexagonal_structure": {"cell_A": [[10.709, 0.0, 0.0], [0.0, 12.366, 0.0], [0.0, 0.0, 9.533]], "fractional_positions": {"Zn": "0.0006 0.0142 0.9560; 0.1445 0.2559 0.9789; 0.9907 0.1656 0.2264; 0.1743 0.4157 0.2033; 0.9954 0.0107 0.4853; 0.1446 0.2549 0.4632; 0.9782 0.1747 0.7173; 0.1562 0.4153 0.7341; 0.0048 0.4993 0.9467; 0.9915 0.6769 0.2504; 0.1480 0.9399 0.2241; 0.0019 0.5051 0.4948; 0.1418 0.7653 0.4841; 0.9750 0.6655 0.7047; 0.1521 0.9228 0.7201; 0.3113 0.1825 0.2268; 0.5155 0.4053 0.2306; 0.5039 0.2435 0.4673; 0.3381 0.4976 0.9690; 0.4981 0.7333 0.9747; 0.5521 0.8940 0.2346; 0.5010 0.7459 0.4727; 0.5233 0.9066 0.7156; 0.8346 0.2526 0.9699; 0.6691 0.1593 0.2396; 0.6826 0.9989 0.4738; 0.8284 0.2483 0.4711; 0.6712 0.1583 0.7064; 0.8466 0.4122 0.7176; 0.6871 0.4999 0.9640; 0.8170 0.7444 0.9644; 0.8532 0.9161 0.2483; 0.6876 0.4931 0.4718; 0.8232 0.7502 0.4769; 0.6738 0.6659 0.7146; 0.8453 0.9133 0.6972", "Sr": "0.1050 0.7666 0.9773; 0.3548 0.9956 0.9891; 0.5046 0.2597 0.9842; 0.3474 0.9941 0.4636; 0.3055 0.1620 0.7216; 0.5216 0.4175 0.7154; 0.2947 0.6619 0.2231; 0.3274 0.4872 0.4678; 0.3178 0.6832 0.7263; 0.7088 0.9871 0.9704; 0.8814 0.4149 0.2200; 0.6648 0.6544 0.2195", "O": "0.9911 0.0110 0.2175; 0.1427 0.2587 0.2149; 0.9943 0.1666 0.4690; 0.1349 0.4078 0.4613; 0.9828 0.0164 0.7221; 0.1228 0.2646 0.7278; 0.9885 0.1708 0.9744; 0.1629 0.4208 0.9726; 0.0637 0.5393 0.2195; 0.1277 0.7873 0.2397; 0.9899 0.6643 0.4791; 0.1435 0.9235 0.5073; 0.0019 0.5061 0.7189; 0.1179 0.7625 0.7170; 0.9451 0.6397 0.9747; 0.1574 0.9456 0.9325; 0.2974 0.0216 0.2234; 0.5007 0.2360 0.2378; 0.3197 0.1978 0.4598; 0.5336 0.4056 0.4629; 0.3548 0.9670 0.7172; 0.5106 0.2277 0.7093; 0.3049 0.1864 0.9825; 0.5119 0.4476 0.9707; 0.3474 0.4663 0.2096; 0.4844 0.7545 0.2455; 0.3142 0.6895 0.4758; 0.5405 0.9029 0.4524; 0.3142 0.4870 0.7292; 0.5234 0.7512 0.6994; 0.3360 0.6625 0.9755; 0.5308 0.8822 0.9954; 0.6876 0.9969 0.2317; 0.8282 0.2323 0.2441; 0.6656 0.1584 0.4714; 0.8451 0.4167 0.4792; 0.6785 0.9943 0.7114; 0.8210 0.2534 0.6950; 0.6897 0.1709 0.9691; 0.8475 0.4083 0.9558; 0.6751 0.4688 0.2043; 0.8416 0.7617 0.2478; 0.6658 0.6517 0.4763; 0.8434 0.9185 0.4752; 0.7076 0.5128 0.7300; 0.8250 0.7564 0.6938; 0.6636 0.6636 0.9591; 0.8921 0.8830 0.9683"}}, "run_times": ["one route's r²SCAN+rVV10 relaxations and elastic bands in our DFT code, with starts and steps from PET-MAD (96 atoms): 4,190 s on 8 vCPUs (Intel Xeon).", "a search for paths with PET-MAD, and its r²SCAN+rVV10 saddles in our DFT code, 2 runs (96 atoms): 1,923 to 3,380 s each on 16 vCPUs (AMD EPYC, Intel Xeon).", "r²SCAN+rVV10 single points in our DFT code, with a search for lower electronic states and Bader charges (96 atoms): 642 s on 8 vCPUs (Intel Xeon).", "the phases, bands and saddle relaxed again in r²SCAN, in our DFT code, with steps from PET-MAD (96 atoms): 1,437 s on 8 vCPUs (Intel Xeon).", "r²SCAN single points in our DFT code, with a search for lower electronic states (96 atoms): 351 s on 8 vCPUs (Intel Xeon).", "the phases, bands and saddle relaxed again in PBEsol, in our DFT code, with steps from PET-MAD (96 atoms): 914 s on 8 vCPUs (Intel Xeon).", "PBEsol single points in our DFT code, with a search for lower electronic states (96 atoms): 152 s on 8 vCPUs (Intel Xeon).", "the phases, bands and saddle relaxed again in LDA, in our DFT code, with steps from PET-MAD (96 atoms): 651 s on 8 vCPUs (Intel Xeon).", "LDA single points in our DFT code, with a search for lower electronic states (96 atoms): 144 s on 8 vCPUs (Intel Xeon).", "HSE06 single points in our DFT code, with a search for lower electronic states (96 atoms): 44 s on one H100.", "r²SCAN+rVV10 single points in our DFT code, with a search for lower electronic states and Berry phases (96 atoms): 292 s on 8 vCPUs (Intel Xeon).", "r²SCAN single points in our DFT code, with a search for lower electronic states and Berry phases (96 atoms): 401 s on 8 vCPUs (Intel Xeon).", "PBEsol single points in our DFT code, with a search for lower electronic states and Berry phases (96 atoms): 424 s on 8 vCPUs (Intel Xeon).", "LDA single points in our DFT code, with a search for lower electronic states and Berry phases (96 atoms): 257 s on 8 vCPUs (Intel Xeon)."]}